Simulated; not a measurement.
{"formula": "LaYSe3", "space_group": "Pmmn", "property": "spin–orbit splittings at the band edges", "method": {"name": "r²SCAN with spin–orbit coupling", "program": "dft", "known_error": "In our tests on 11 semiconductors with no atom heavier than tellurium, r²SCAN's split-off energies were typically 5% under the measured ones (in Carrier and Wei, arXiv:cond-mat/0403409), while its gaps are usually too narrow, and its spin splittings have had only one test against measurement (Sakano et al., arXiv:1205.3005)."}, "notes": ["The bands, and so the gap, were made self-consistent with spin–orbit coupling, with no atom moved.", "The crystal has an inversion, which with time reversal keeps every level twofold, so no band's spins are split."], "caution": "The crystal's structure or ground state is in some doubt; see the notes after the results.", "structure": {"origin_choice": 2, "cell": {"a": 4.176, "b": 7.03, "c": 9.131}, "sites": [["La", "2a", 0.25, 0.25, 0.1503], ["Y", "2b", 0.25, 0.75, 0.3992], ["Se", "2b", 0.25, 0.75, 0.0737], ["Se", "4e", 0.25, 0.5179, 0.6638]], "relaxed_in": "r²SCAN+rVV10", "starting_structure": "a calculated one from the Alexandria database"}, "values": {"r²SCAN_gap_without_the_coupling_eV": 0.84, "r²SCAN_gap_with_the_coupling_eV": 0.81, "valence_top_at": "Γ", "conduction_bottom_at": "Γ", "valence_spin_splitting_meV": 0, "valence_spin_splitting_coefficient_α_eV_Å": 0, "conduction_spin_splitting_meV": 0, "conduction_spin_splitting_coefficient_α_eV_Å": 0}, "ground_state": {"method": "r²SCAN+rVV10", "program": "dft", "energy_above_hull_meV_per_atom": 51, "magnetic_order": "none"}, "notes_on_the_results": {"notes": ["Without the coupling, neither edge is a threefold level that lies clear of the other bands, so no split-off energy is given.", "The remaining notes are on the crystal's structure and ground state.", "Another structure of this formula, one from Alexandria in space group Pnma, lies 49 meV per atom below the crystal.", "At its size, the gap in r²SCAN+rVV10 is typically 20 to 40% too narrow, by our tests, and can be under half the real one."]}, "run_times": {"this_property": ["r²SCAN single point, 2 runs (10 atoms): 8 s (36 k-points) and 15 s (144 k-points) on 4 vCPUs (AMD EPYC).", "r²SCAN single point with band energies (10 atoms, 96 k-points, bands at 108 k-points): 10 s on 16 vCPUs (AMD EPYC).", "r²SCAN single point with band energies (10 atoms, 96 k-points, bands at 11 k-points): 13 s on 4 vCPUs (AMD EPYC).", "r²SCAN+SOC single point with band energies (10 atoms, 60 k-points, with a search for the band edges over many further k-points): 15 s on 16 vCPUs (AMD EPYC).", "Together these used 9.1 vCPU-minutes."]}}